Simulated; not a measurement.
{"property": "local vibrational modes of a defect", "host": "bulk 2H-MoS₂", "formula": "MoS2", "defect": "O on a site of S paired with Ta on a site of Mo", "symbol": "O_S–Ta_Mo", "charge": "-1", "space_group_of_the_host": "P6_3/mmc", "series": ["Local modes of O on a site of S paired with another defect, in bulk 2H-MoS₂", "Local modes of O_S–Ta_Mo in bulk 2H-MoS₂, by charge", "Local modes of O_S–Ta_Mo(-1) across hosts"], "method": "Every value is calculated by DFT, and not measured, in the plane-wave PAW program VASP 6.6.1, and is in the meta-GGA r²SCAN unless it's under another method's name. The cell has 72 sites, on the measured lattice (Physical Review B 65, 0921051, 2002), with one mean-value k-point, a cutoff of 500 eV and the PAW files Mo_sv_GW, O_GW_new, S_GW and Ta_sv_GW. Its charge has a uniform background, and its forces no correction for that. Each run began with a rough one in PBEsol, from neutral atoms, whose mismatch in charge can set off a BRMIX warning there. The form and spin that it starts from were the lowest at this charge in HSE06, in a search of many sites, shapes and spins in our DFT code, on an earlier build, in which this charge is stable for some Fermi levels. That leaves out states whose carrier spreads into the host's bands. Such a search misses a lower form in about 4% of cases. r²SCAN relaxed that start, and moved the light atom (O#1) by ±0.02 Å along three axes. The other force constants began as the perfect supercell's in r²SCAN, with guessed springs for new bonds. Those that a local mode needs were then calculated, by further moves along it, until at least 95% of it lay along calculated moves. That analysis is by our own code. To compare methods, the screened hybrid HSE06 and the GGAs PBEsol and RPBE were each set to relax the defect in that cell, and to move it there along the highest of those modes, up to three (only the highest of a degenerate set), allowing for a small change in their shape. All keep that one lattice. Each method's own would change its values. There is no dispersion term, spin–orbit coupling, temperature or zero-point expansion of the lattice.", "lab_check": "For modes of heavier atoms, r²SCAN passed a check against 45 measured lines in semiconductors, with none in an oxide. It found no mode for one. Its harmonic values of the rest were 2.0% off on average and 9% at worst, and its changes between defects in one host were 8% off, with the right sign in 269 of the 270 that were over 3%. HSE06 was about 2% off, and PBEsol and RPBE 3 to 4% too low. Over both H and heavier atoms, 45 isotope shifts were 4.6% off. Most of the measured lines were read in abstracts, reviews and tables, and no mode in a gap of the host's bands was among them.", "known_error": "In 95 defects in oxides, nitrides and other crystals with wide gaps, a cell of about twice this size changed local modes by 0.5% on average and 2.6% at most, but for one that relaxed otherwise. A 2×2×2 k-mesh changed those of about 120 defects by 0.2% on average and 3% at most. Harder PAW files at 950 eV changed 115 defects' modes by 0.5% on average and 7% at most. Moving every atom changed three defects' by at most 0.2%. A mode near a band's edge can count as local in one cell and not in another, and one can be missed if it's weakly localised, above all in a gap, or if it lies mostly on a displaced neighbour. Under 1,000 cm⁻¹ HSE06's values, which come from its forces, are now and then rough. ", "definitions": "A local mode here lies outside the perfect crystal's phonon bands (over 1% above their top, or in a gap and 2.5% clear of them), and has at least 30% of its kinetic energy on the light atoms and their neighbours. The defect's other atoms may have modes of their own, which are given apart, and only where they were calculated and lie over 2% above the bands. The point group is that of the atoms within about 3 Å of the defect, to 0.05 Å. Modes that it makes degenerate are given as one, at their mean, since the cell's shape and its k-points can split them, and can lower the point group too. Wavenumbers are harmonic unless they're called anharmonic, and are for each element's commonest isotope. Whether a mode shows in infrared absorption or Raman scattering isn't calculated. A light atom's force constants and own wavenumbers are with every other atom held, along its three principal axes, and aren't lines of a spectrum. Its quartiles are those of the wavenumbers among which its kinetic energy along that axis is shared once all atoms move. Inside the host's bands these are rough, since they rest mostly on the perfect crystal's force constants, and are no sharp lines. A small v is a vacancy.", "structure_in_r²SCAN": {"shape": "One Ta lies on a 6-fold site of Mo, with 1 O at 2.05 Å, 5 S at 2.44 to 2.45 Å and 2 Mo at 3.05 to 3.06 Å. One O lies 0.50 Å from a 3-fold site of S, with 1 Ta at 2.05 Å and 2 Mo at 2.08 Å. Those two atoms are 2.05 Å apart.", "point_group": "Cs", "atoms_Å": {"O#1": "0.000 0.000 0.000", "Ta#2": "-0.001 -1.758 1.064", "Mo#3": "1.531 0.886 1.086", "Mo#4": "-1.532 0.885 1.086"}, "largest_force_left_eV/Å": 0.006}, "electrons_in_r²SCAN": {"net_spin_μB": 0, "least_gap_within_one_spin_at_the_k_point_eV": 1.27, "energies_of_other_net_spins_above_it_unrelaxed_eV": {"2 μB": 1.29}}, "top_of_the_host's_phonon_bands_in_r²SCAN": "476 cm⁻¹, from the force constants of a perfect cell of 120 sites. Those lack the long-range field of the longest longitudinal optical waves, which may lie higher, or in a gap. Without that field a gap among the optical bands can also close, and a mode in it then isn't listed.", "local_modes": [{"r²SCAN_wavenumber_cm⁻¹": 552, "degeneracy": 1, "lies": "16% above the host's phonon bands", "shares_of_its_kinetic_energy": {"O#1": 0.85, "Mo#3": 0.03, "Mo#4": 0.03}, "moves_for_a_longest_of_1": {"O#1": "0.00 0.15 -0.99", "Mo#3": "0.04 0.02 0.06", "Mo#4": "-0.04 0.02 0.06"}, "changes_of_bonds_with_those_moves": {"O#1–Ta#2": 0.68, "O#1–Mo#3": 0.52, "O#1–Mo#4": 0.52}, "direction_of_O#1's_move": "8° from the c axis", "isotopes_in_r²SCAN": [{"change": "¹⁸O in place of ¹⁶O at O#1", "wavenumber_cm⁻¹": 525, "shift_cm⁻¹": -26.5}], "by_method_cm⁻¹": {"r²SCAN": 552, "HSE06": 562, "PBEsol": 538, "RPBE": 529, "r²SCAN on a shifted 2×2×2 k-mesh": 553}, "methods'_range_as_%_of_their_mean": 6.0}, {"r²SCAN_wavenumber_cm⁻¹": 495, "degeneracy": 1, "lies": "4% above the host's phonon bands, but so near them that the longest longitudinal optical waves, which the cell lacks, may reach it", "shares_of_its_kinetic_energy": {"O#1": 0.89, "Mo#3": 0.03, "Mo#4": 0.03}, "moves_for_a_longest_of_1": {"O#1": "0.02 0.99 0.10", "Mo#3": "-0.01 -0.06 -0.04", "Mo#4": "0.01 -0.06 -0.04"}, "changes_of_bonds_with_those_moves": {"O#1–Ta#2": 0.83, "O#1–Mo#3": -0.55, "O#1–Mo#4": -0.52}, "direction_of_O#1's_move": "84° from the c axis", "isotopes_in_r²SCAN": [{"change": "¹⁸O in place of ¹⁶O at O#1", "no_value": "It then mixes with other modes, or no longer counts as local."}], "by_method_cm⁻¹": {"r²SCAN": 495, "HSE06": 502, "PBEsol": 487, "RPBE": 477, "r²SCAN on a shifted 2×2×2 k-mesh": 497}, "methods'_range_as_%_of_their_mean": 5.1}, {"r²SCAN_wavenumber_cm⁻¹": 486, "degeneracy": 1, "lies": "2% above the host's phonon bands, but so near them that the longest longitudinal optical waves, which the cell lacks, may reach it", "shares_of_its_kinetic_energy": {"O#1": 0.87, "Mo#4": 0.05, "Mo#3": 0.05}, "moves_for_a_longest_of_1": {"O#1": "1.00 -0.02 0.00", "Mo#3": "-0.09 -0.01 -0.04", "Mo#4": "-0.09 0.01 0.04"}, "changes_of_bonds_with_those_moves": {"O#1–Mo#3": -0.82, "O#1–Mo#4": 0.84}, "direction_of_O#1's_move": "90° from the c axis", "isotopes_in_r²SCAN": [{"change": "¹⁸O in place of ¹⁶O at O#1", "no_value": "It then mixes with other modes, or no longer counts as local."}], "by_method_cm⁻¹": {"r²SCAN": 486, "HSE06": 494, "PBEsol": 481, "RPBE": 470, "r²SCAN on a shifted 2×2×2 k-mesh": 484}, "methods'_range_as_%_of_their_mean": 5.1}], "light_atoms_in_r²SCAN": [{"atom": "O#1", "neighbours_Å": {"Ta#2": 2.055, "Mo#3": 2.075, "Mo#4": 2.076}, "principal_axes": [{"axis": "0.00 -0.24 0.97", "force_constant_eV/Å²": 16.2, "own_wavenumber_cm⁻¹": 524, "quartiles_cm⁻¹": [550, 550, 550]}, {"axis": "0.01 0.97 0.24", "force_constant_eV/Å²": 13.4, "own_wavenumber_cm⁻¹": 477, "quartiles_cm⁻¹": [500, 500, 500]}, {"axis": "1.00 -0.01 0.00", "force_constant_eV/Å²": 12.7, "own_wavenumber_cm⁻¹": 465, "quartiles_cm⁻¹": [490, 490, 490]}]}], "bonds_by_method_Å": {"O#1–Ta#2": {"r²SCAN": 2.055, "HSE06": 2.047, "PBEsol": 2.059, "RPBE": 2.076, "r²SCAN on a shifted 2×2×2 k-mesh": 2.054}}, "host_crystal": {"primitive_cell_Å": ["3.1690 0.0000 0.0000", "-1.5845 2.7444 0.0000", "0.0000 0.0000 12.3240"], "supercell_matrices": {"72 sites": [[2, 4, 0], [2, -2, 0], [-1, 0, -1]]}}, "run_times": ["r²SCAN relaxation, force constants and local modes, in VASP, in the small cell (72 atoms): 3,253 s on 16 vCPUs (AMD EPYC).", "HSE06 relaxation and displacements, in VASP, in the small cell (72 atoms): 4,988 s on 32 vCPUs (AMD EPYC).", "PBEsol relaxation and displacements, in VASP, in the small cell (72 atoms): 859 s on 16 vCPUs (AMD EPYC).", "RPBE relaxation and displacements, in VASP, in the small cell (72 atoms): 669 s on 16 vCPUs (AMD EPYC).", "r²SCAN relaxation and displacements, in VASP, in the small cell, on a 2×2×2 k-mesh (72 atoms): 2,183 s on 32 vCPUs (AMD EPYC).", "r²SCAN single point at another spin, in VASP, in the small cell (72 atoms): 341 s on 16 vCPUs (AMD EPYC)."]}